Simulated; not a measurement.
{"formula": "CaSnSiO5", "space_group": "C2/c", "property": "the elastic constants, and the bulk, shear and Young's moduli", "method": {"name": "small strains, starting from the crystal as relaxed in r²SCAN+D4", "program": "our DFT code", "run_in": "r²SCAN+D4", "as_run": ["Our DFT code strained the relaxed crystal, in r²SCAN+D4."], "in_general": "The cell is strained slightly along each independent direction, its atoms are relaxed, and the elastic constants are read from the stresses, in the ground state's own method and magnetic order. The moduli are Hill's means for a dense polycrystal at 0 K. They say how a perfect crystal gives at first, and nothing of when it yields or breaks. Our DFT code, VASP or ABINIT gives the forces and stresses, and our own scripts fit the constants to them. Outside our DFT code they also relax the atoms, and they correct VASP's stress for its cutoff."}, "notes": ["Our DFT code strained the relaxed crystal, in r²SCAN+D4."], "caution": "Some of these results are doubtful; see the notes after them.", "structure": {"cell": {"a": 6.669, "b": 8.888, "c": 7.147, "beta": 113.38}, "sites": [["Ca", "4e", 0, 0.3375, 0.25], ["Sn", "4a", 0, 0, 0], ["Si", "4e", 0, 0.6814, 0.25], ["O", "4e", 0, 0.0882, 0.25], ["O", "8f", 0.1105, 0.2129, 0.6285], ["O", "8f", 0.1747, 0.4331, 0.9136]], "relaxed_in": "r²SCAN+D4", "starting_structure": "a measured one from the Crystallography Open Database"}, "values": {"bulk_modulus_in_GPa": null, "shear_modulus_in_GPa": null, "Young's_modulus_in_GPa": null}, "notes_on_the_results": {"notes": ["Stiffness: a strain of about 1% moves atoms by up to 0.19 Å, too far for the stresses to be taken as linear in it, so there are no reliable elastic constants. The crystal is very soft along that motion, or unstable. Atoms of the site Ca move furthest, one of them roughly along c, under the strain ε₅ = −1.5%, ε₆ = +1.5% (x along a and y in the plane of a and b).", "A linear fit to the stresses all the same gives, in GPa, C₁₁ = 193, C₁₂ = 76.5, C₁₃ = 64.2, C₂₂ = 326, C₂₃ = 95.1, C₃₃ = 215, C₄₄ = 39.5, C₅₅ = 86.0, C₆₆ = 21.5, C₁₅ = 40.7, C₂₅ = 4.6, C₃₅ = −14.1, C₄₆ = 37.7 (atoms relaxed under strains of about 1%, x along a and y in the plane of a and b). By those the crystal would be mechanically unstable. These numbers may be far off, and don't count as results."]}, "run_times": {"this_calculation": ["Our DFT code, r²SCAN+D4 relaxation in a fixed cell for the elastic constants, 9 runs (16 atoms, 100 k-points): from 4 s (1 step) to 38 s (8 steps) on 16 vCPUs, summing to 2.3 min."]}}